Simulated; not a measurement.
{"formula": "Au5In2Sn2", "space_group": "C2/m", "property": "relaxed structure and formation energy", "method": {"name": "r²SCAN", "program": "dft", "known_error": "On alloys and other crystals with few anions or none in our tests, it missed measured formation enthalpies by 0.05 eV per atom and volumes by 1.5% on average. Its competing phases and elements may have used any of our builds. Put on one zero, their energies agreed within 0.13 meV per atom in nine of ten, but about one magnetic run in fifty ended in another state."}, "notes": ["A learned potential took the relaxation's first steps, and DFT finished it. No distortion of lower symmetry was looked for, except any that an order of spins or orbitals brings, so the crystal may be unstable against one.", "The values with spin–orbit coupling rest on a further run, with no atom moved. All the others leave it out.", "The hull is built from a list of measured and predicted phases of these elements, in the same method. Most of those were relaxed by a learned potential and then loosely by DFT, which in a few left the potential's cell as it was.", "In our tests the cohesive energies of 22 transition metals missed by 0.4 eV per atom on average, and a compound carries its elements' errors in proportion.", "The states at the Fermi level are averaged over about 0.1 eV.", "A label such as Au1 counts that element's sites, in the structure's order.", "The formation energy is relative to fcc Au, tetragonal In and grey Sn.", "Our list of phases has no other structure of this formula, so none was compared.", "r²SCAN puts grey tin, the reference for Sn, about 0.1 eV per atom too far below white tin, the metal (against the real difference in Mehl et al., arXiv:2010.07168). So a metal's formation energy can be about 0.1 eV too high for each Sn atom, as our fit to measured intermetallics also finds, with a wide scatter. That changes its energy above the hull only where elemental Sn is a competing phase."], "values": {"formation_energy_eV_per_atom": -0.16, "energy_above_hull_meV_per_atom": 30, "cohesive_energy_eV_per_atom": 3.32, "band_gap_eV": 0.0, "states_at_fermi_level_per_eV_per_atom": 0.31, "unenhanced_sommerfeld_coefficient_mJ_per_K2_per_mol_of_atoms": 0.74, "density_g_per_cm3": 12.51, "volume_Å3_per_atom": 21.42, "magnetic_order": "none", "formation_energy_with_spin_orbit_eV_per_atom": -0.163, "band_gap_with_spin_orbit_eV": 0.0, "states_at_fermi_level_with_spin_orbit_per_eV_per_atom": 0.32, "dimensions_of_bonding": 3, "is_polar": false, "nearest_neighbours_Å": {"Au–Sn": 2.78, "Au–In": 2.8, "Au–Au": 2.81}, "neighbours": {"Au1": "2 Au at 2.87 Å, 2 In at 2.91 Å and 4 Sn at 2.94 Å", "Au2": "4 Au (1 at 2.81, 2 at 2.86 and 1 at 2.87 Å), 3 In (1 at 2.81 and 2 at 2.93 Å) and 2 Sn at 2.88 Å", "Au3": "3 Sn (1 at 2.78 and 2 at 3.02 Å), 4 In (2 at 2.80 and 2 at 3.25 Å) and 2 Au at 2.81 and 2.97 Å", "In": "8 Au at 2.80 to 3.25 Å", "Sn": "7 Au at 2.78 to 3.02 Å"}, "shortest_distances_of_other_pairs_Å": {"In–Sn": 3.67, "In–In": 3.68, "Sn–Sn": 3.8}, "lowest_mixture_of_other_formulas": [{"formula": "Au2InSn", "space_group": "P2_1/m", "share_of_atoms": 0.889, "formation_energy_eV_per_atom": -0.214, "structure_is_from": "Alexandria"}, {"formula": "Au", "share_of_atoms": 0.111}], "energy_above_that_mixture_meV_per_atom": 30}, "structure": {"cell": {"a": 13.716, "b": 3.804, "c": 9.163, "beta": 126.24}, "sites": [["Au", "2a", 0, 0, 0], ["Au", "4i", 0.2441, 0, 0.1111], ["Au", "4i", 0.3886, 0, 0.4915], ["In", "4i", 0.0557, 0, 0.7383], ["Sn", "4i", 0.3219, 0, 0.7248]], "relaxed_in": "r²SCAN", "before_relaxation": {"source": "a calculated one from the Alexandria database", "space_group": "C2/m", "cell": {"a": 13.882, "b": 3.859, "c": 9.339, "beta": 126.92}, "sites": [["Au", "2a", 0, 0, 0], ["Au", "4i", 0.2432, 0, 0.1093], ["Au", "4i", 0.3872, 0, 0.4892], ["In", "4i", 0.0548, 0, 0.7363], ["Sn", "4i", 0.3212, 0, 0.7235]]}}, "notes_on_the_results": {"notes": ["The relaxed crystal is itself among the listed phases, one from Alexandria.", "No lower state came from starting with parallel spins."]}, "run_times": {"relaxation_and_ground_state": ["The learned potential PET-MAD, first guess at the structure, which DFT may not use (9 atoms): 11 s on 4 vCPUs (Intel Xeon).", "r²SCAN single point, 2 runs (9 atoms): 16 s (48 k-points, spin-polarised) and 17 s (200 k-points, light settings) on 4 vCPUs (Intel Xeon).", "r²SCAN single point, 3 runs (9 atoms): from 9 s to 15 s (both of those: 200 k-points, spin-polarised, light settings) on 16 vCPUs (Intel Xeon), summing to 38 s.", "r²SCAN relaxation, 2 runs (9 atoms, 6 steps): 24 s (225 k-points) and 44 s (540 k-points) on 16 vCPUs (Intel Xeon).", "r²SCAN single point with band energies (9 atoms, 240 k-points, bands at 315 k-points): 22 s on 16 vCPUs (Intel Xeon).", "r²SCAN single point with density of states (9 atoms, 108 k-points, 864-point k-mesh for the density of states): 15 s on 16 vCPUs (Intel Xeon).", "r²SCAN+SOC single point with density of states (9 atoms, 108 k-points, 864-point k-mesh for the density of states): 57 s on 16 vCPUs (Intel Xeon).", "Together these used 56 vCPU-minutes."]}}